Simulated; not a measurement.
{"formula": "Na3Pb2PaTe6", "space_group": "C2/m", "property": "band gap", "method": {"name": "HSE06, without phonons or spin–orbit coupling, but for the values that name the coupling", "program": "dft", "known_error": "In our three tests on gaps that end in an empty f level, HSE06 without spin–orbit coupling lay 0 to 1.1 eV above the measured optical gap."}, "notes": ["The change that spin–orbit coupling makes to the gap is from HSE06 made self-consistent with it.", "Coordinates of k are in the reciprocal axes of the conventional cell.", "The remaining notes are on the crystal's structure and ground state.", "Few compounds of Pa have been made, so a missing competing phase is likelier than usual."], "structure": {"cell": {"a": 7.876, "b": 13.644, "c": 7.757, "beta": 109.88}, "sites": [["Na", "2a", 0, 0, 0], ["Na", "4g", 0, 0.3245, 0], ["Pb", "4h", 0, 0.1648, 0.5], ["Pa", "2d", 0, 0.5, 0.5], ["Te", "4i", 0.2689, 0, 0.7402], ["Te", "8j", 0.2364, 0.3433, 0.74]], "relaxed_in": "r²SCAN+rVV10", "starting_structure": "a calculated one from the Alexandria database"}, "values": {"band_gap_eV": 1.78, "gap_type": "indirect", "valence_top_at": "zone-boundary point k = (0, 1, 0)", "conduction_bottom_at": "zone-boundary point k = (0, 1, 0.5)", "least_direct_gap_eV": 1.85, "least_direct_gap_at": "zone-boundary point k = (0.5, 0.5, 0)", "band_gap_with_spin_orbit_eV": 1.6, "least_direct_gap_with_spin_orbit_eV": 1.64}, "ground_state": {"method": "r²SCAN+rVV10", "program": "dft", "energy_above_hull_meV_per_atom": 0, "band_gap_eV": 1.13, "band_gap_with_spin_orbit_eV": 0.94, "magnetic_order": "none"}, "notes_on_the_results": {"notes": ["The coupling changes the ground state's gap by at most a third, and on average narrows its direct gaps by under a third of the least one, so the bands are taken not to be inverted by it."]}, "run_times": {"this_property": ["HSE06 single point with band energies, 3 runs (12 atoms): from 61 s (12 k-points, bands at 6 k-points) to 4.7 min (36 k-points, bands at 6 k-points) on 16 vCPUs, summing to 8.6 min.", "HSE06+SOC single point with band energies (12 atoms, 3×3×3 k-mesh, bands at 4 k-points): 17 min on 32 vCPUs (Intel Xeon).", "Together these used 11 vCPU-hours."]}}